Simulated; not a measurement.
{"formula": "ThICl3", "space_group": "C2/m", "property": "band gap", "method": {"name": "HSE06, without phonons or spin–orbit coupling, but for the values that name the coupling", "program": "dft"}, "notes": ["The change that spin–orbit coupling makes to the gap is from HSE06 made self-consistent with it.", "Coordinates of k are in the reciprocal axes of the conventional cell."], "caution": "The crystal's structure or ground state is in some doubt; see the notes after the results.", "structure": {"cell": {"a": 12.116, "b": 8.543, "c": 6.256, "beta": 109.27}, "sites": [["Th", "4i", 0.205, 0, 0.3977], ["I", "4i", 0.0883, 0, 0.8054], ["Cl", "4i", 0.3754, 0, 0.246], ["Cl", "8j", 0.146, 0.305, 0.2658]], "relaxed_in": "r²SCAN+rVV10", "starting_structure": "a calculated one, made by putting other elements into a structure from the Materials Project or the Crystallography Open Database and relaxing it with the learned potential PET-OMat"}, "values": {"band_gap_eV": 4.17, "gap_type": "indirect", "valence_top_at": "Γ", "conduction_bottom_at": "zone-boundary point k = (0, 0, 0.5)", "least_direct_gap_eV": 4.37, "least_direct_gap_at": "zone-boundary point k = (0, 0, 0.5)", "band_gap_with_spin_orbit_eV": 4.01, "least_direct_gap_with_spin_orbit_eV": 4.17}, "ground_state": {"method": "r²SCAN+rVV10", "program": "dft", "energy_above_hull_meV_per_atom": 41, "band_gap_eV": 3.47, "band_gap_with_spin_orbit_eV": 3.28, "magnetic_order": "none"}, "notes_on_the_results": {"notes": ["The remaining notes are on the crystal's structure and ground state.", "The crystal's relaxation moved far from the starting structure.", "The crystal's strongest bonds, judged by their lengths, formed layers before its relaxation, and now form a three-dimensional network."], "on_the_method": {"known_error": "In our tests on ten ionic halides to which it gave 4 to 6 eV, HSE06 was 1.1 to 2.6 eV narrower than the measured band gap."}}, "run_times": {"this_property": ["HSE06 single point with band energies, 2 runs (10 atoms): 11 s (12 k-points, bands at 1 k-point) and 19 s (3×3×3 k-mesh, bands at 8 k-points) on 16 vCPUs (AMD EPYC).", "HSE06+SOC single point with band energies (10 atoms, 12 k-points, bands at 1 k-point): 60 s on 16 vCPUs (AMD EPYC).", "Together these used 24 vCPU-minutes."]}}